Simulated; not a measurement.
{"defect": "Si in place of Hf", "place": "6.2 Å into the amorphous HfO₂ from interface 1, the upper (001) face of Si under HfO₂", "stack": "HfO₂ on Si(001)", "series": ["Si on the Hf site of amorphous HfO₂ in a stack of HfO₂ on Si(001), by its depth at interface 1, the upper (001) face of Si under HfO₂"], "model": "The clean cell has 237 atoms and is 10.9 × 10.9 Å in the plane. It repeats 17 Å of Si and 14 Å of amorphous HfO₂, with no vacuum. The cell is a periodic stack of 17 Å of Si(001), at its own r²SCAN lattice in the plane, and 14 Å of amorphous HfO₂, of about 10.0 g/cm³. The channel's two faces have 24 Si–O and 4 Si–H bonds, and 2 Si–Si between their own atoms. The film has just enough oxygen to close every shell. The learned potentials NEP89 and PET-MAD melted the film and cooled it over about 160 ps, with restraints that kept the faces' chosen bonds, the layers and a small dipole, and kept it from crystallising. It was chosen from several such quenches for a clean gap and a weak field in the channel, in r²SCAN. r²SCAN made and undid 24 defects in it, to let it settle, and relaxed its atoms and its period. A real interface has many local structures, and this is only one model.", "method": "Plane-wave PAW DFT in our DFT code, with waves that fade out about a cutoff of 510 eV and end at 561, the one k-point (¼, ¼, ¼) and 0.01 eV of Gaussian smearing. The meta-GGA r²SCAN and the screened hybrid HSE06 each relaxed all the atoms, at a fixed lattice. The learned potential PET-MAD, which knows no charge, relaxed 104 starts near this site and proposed 31 forms. Rough neutral single points, and then the relaxed states' orbitals, suggested which charges could be stable with the Fermi level between about -1.6 and 2.7 eV on HSE06's scale below. No charge past ±4 was tried, nor past ±2 in a cell that differs from the clean one only by an O atom or an added H. r²SCAN relaxed the likeliest forms, and some that were built by rule, with the charge 0 or −1. In each charge that it held, it also relaxed any new form among the lowest two that another learned potential found from those forms and 32 or more distortions. That search had two rounds, whose starts and forms are counted together, repeats included. The second had more and other distortions, and handed up to twice as many forms to r²SCAN. HSE06 relaxed the lowest of them and further starts, with the charge 0 or −1. Each charge's lowest state was then solved again, in every functional, with a free spin and a search for lower electronic states. A charge counts only if it stays at the defect. Its periodic images are removed by this study's own solution of Komsa and Pasquarello's model, with a Gaussian charge and a fitted dipole between layers of calculated permittivity, lined up at the far atoms. As a check, HSE06 relaxed each state again in a cell of twice the area, without that search. A layer's band edges are calculated apart, in the same functional on a k-mesh, and lined up by the potential at its inner atoms. They are the bulk material's, and lack a thin layer's confinement, though a monolayer's are those of the lone sheet. A crystal's have r²SCAN's shift from spin–orbit coupling, which nothing else has, and a glass's lie in the tails of its bands. No energy has vibrations or temperature.", "known_errors": "Against 10 measured levels of dangling bonds at Si and SiC under SiO₂, HSE06 was 0.58 eV off on average (28% of the gap). That failed our check, as it did no better between like cases than predicting no change. On Si its +1/0 levels were on average 0.31 eV too low (28%), and its 0/−1 levels 0.13 eV too high (12%). On SiC those of a C adatom over a second-layer C, which may not be the measured centre, were 2.01 eV too high (62%). Against 46 measured levels of main-group defects in bulk crystals, placed in the middle of such stacks' channels, HSE06 gave a value for 43, and was 0.13 eV off on average (7% of the gap). That missed our marks, but beat predicting no change between like cases. Against 24 measured levels of transition metals placed likewise, HSE06 was 0.18 eV off on average (13% of the gap). That passed our check. Against 9 measured levels in insulators, which are less surely assigned, HSE06 gave a value for 7, and was 0.54 eV off on average (8% of the insulator's calculated gap), mostly too low. That missed our marks, but beat predicting no change between like cases. Against 36 measured valence offsets at insulators, HSE06 was 0.73 eV off on average (36% of their size), mostly too low. That missed our marks, but beat predicting no change between like cases. HSE06's isotropic hyperfine couplings were a median of 22% from 9 measured ones. That missed our marks, but beat predicting no change between like cases. This stack's HSE06 barrier for holes from Si into amorphous HfO₂, as a mean over its interfaces, is 0.20 eV (8%) under the median of 6 laboratories' measurements, which span 0.6 eV. This stack's HSE06 barrier for electrons from the valence edge of Si into amorphous HfO₂, as a mean over its interfaces, is 0.07 eV (2%) under one laboratory's measurement. A 4×4 k-mesh moved r²SCAN's formation energies of seven defects by up to 0.03 eV (about 1%) in a stack on Si that is 12 Å wide, and a Si vacancy's by 0.18 eV (about 5%) in one of 11 Å. The search for forms had one round unless the method says two, and it can miss a lower one, above all in a glass. After one round, a harder search put some charge over 0.1 eV lower in r²SCAN in 18 of 70 random defects, by 0.55 eV on average (19% of those formation energies) and up to 1.3. After two, a third round did so in 8 of 50 others, by 0.47 eV on average (23% of those formation energies) and up to 1.0. A state with fewer than two unpaired electrons had our DFT code's light search for lower electronic states, and its standard one lowered none of 180 such states. In 139 defects, VASP's r²SCAN levels on the same structures differed by 0.02 eV on average (0.8% of the first layer's HSE06 gap).", "notes": ["A cell of twice the area moves HSE06's energy of charge 0 by +0.16 eV, so the values aren't converged to better than that.", "None of the other charges that were tried gave HSE06 a deep level in that range. This cell can't show a shallow level.", "The defect may have further levels in its own layer's wider gap, since a charge whose orbital lies in the bands of Si can't be kept on it here."], "conventions": "Edges, levels and orbitals count from each functional's own valence edge of Si, where that layer comes nearest to the defect. A formation energy has the Fermi level there, and exchanges atoms with Si and hcp Hf. A solid element has its r²SCAN structure, a dense k-mesh, and no spin unless it's Cr, Mn, Fe, Co or Ni. A hybrid's energy for a metal is a doubtful zero, as the program often warned there of an unstable state, and its search lowered Co and Ni by 0.1 to 0.3 eV an atom. Atoms keep their numbers in the clean stack. The near atoms' places count from the defect's centre, with z across the layers. Each is at its periodic image nearest that, so a bond may cross the cell's edge. An IAO charge is an atom's charge in our DFT code's intrinsic atomic orbitals.", "the_site_in_the_clean_stack_in_HSE06": {"atoms": [{"atom": "Hf205", "bonds_angstrom": ["O 2.011", "O 2.017", "O 2.059", "O 2.085", "O 2.155", "O 2.211"], "iao_charge": 1.48}]}, "band_edges_eV": {"HSE06": {"Si": {"valence": 0.0, "conduction": 1.13}, "amorphous HfO₂": {"valence": -2.38, "conduction": 3.17}}, "HISS": {"Si": {"valence": 0.0, "conduction": 1.41}, "amorphous HfO₂": {"valence": -2.71, "conduction": 3.65}}, "TASK": {"Si": {"valence": 0.0, "conduction": 1.0}, "amorphous HfO₂": {"valence": -2.11, "conduction": 3.21}}, "r²SCAN": {"Si": {"valence": 0.0, "conduction": 0.76}, "amorphous HfO₂": {"valence": -1.87, "conduction": 2.57}}, "G₀W₀ from HSE06, in the bulk crystal, on HSE06's scale, with no like correction to the defect's levels": {"known_error": "G₀W₀'s edges aren't shown to be better than the hybrids'. It has no vertex terms or vibrations, its gap of Si is 1.41 eV, or 26% over the 1.12 measured at room temperature, and a start from r²SCAN made seven crystals' gaps 6 to 15% narrower.", "Si": {"valence": -0.55, "conduction": 0.86}}}, "lowest held charges as the Fermi level rises through the gap of Si": {"HSE06": ["0"], "HISS": ["0"], "TASK": ["0"], "r²SCAN": ["0"]}, "charge_states": [{"charge": "0", "formation_energy_eV": {"HSE06": 1.63, "HISS": 1.65, "r²SCAN": 1.89}, "in_HSE06": {"net_spin_moment_mu_B": 0, "atoms": [{"atom": "Si238", "bonds_angstrom": {"O180": 1.603, "O178": 1.617, "O186": 1.641, "O172": 1.665}, "bond_angles_degrees": [101.0, 102.5, 104.9, 108.8, 114.0, 126.0], "iao_charge": 1.67}, {"atom": "O123", "bonds_angstrom": {"Si5": 1.632, "Hf169": 2.031}, "bond_angles_degrees": [142.1], "iao_charge": -0.86, "iao_charge_in_the_clean_stack": -0.88}, {"atom": "Hf211", "bonds_angstrom": {"O184": 1.985, "O181": 1.992, "O175": 2.04, "O202": 2.056, "O131": 2.088}, "iao_charge": 1.54, "iao_charge_in_the_clean_stack": 1.56}, {"atom": "O133", "bonds_angstrom": {"Hf129": 2.069, "Hf153": 2.075, "Hf206": 2.096}, "bond_angles_degrees": [102.4, 109.1, 143.4], "iao_charge": -0.77, "iao_charge_in_the_clean_stack": -0.83}, {"atom": "Hf223", "bonds_angstrom": {"O237": 2.025, "O167": 2.034, "O225": 2.078, "O152": 2.137, "O230": 2.175, "O159": 2.237}, "iao_charge": 1.59, "iao_charge_in_the_clean_stack": 1.61}, {"atom": "Hf135", "bonds_angstrom": {"O193": 1.902, "O234": 1.972, "O194": 2.033, "O132": 2.209, "O229": 2.238, "O150": 2.62}, "iao_charge": 1.58, "iao_charge_in_the_clean_stack": 1.6}, {"atom": "O178", "bonds_angstrom": {"Si238": 1.617, "Hf142": 2.118}, "bond_angles_degrees": [117.7], "iao_charge": -0.91, "iao_charge_in_the_clean_stack": -0.83}, {"atom": "O237", "bonds_angstrom": {"Hf223": 2.025, "Hf206": 2.05, "Hf220": 2.084}, "bond_angles_degrees": [106.2, 111.0, 115.3], "iao_charge": -0.75, "iao_charge_in_the_clean_stack": -0.8}], "new_bonds_angstrom": {"O128–Hf217": 2.62, "Hf135–O150": 2.62, "O172–Si238": 1.66, "O178–Si238": 1.62, "O180–Si238": 1.6, "O186–Si238": 1.64, "Hf223–O237": 2.02}, "broken_bonds_angstrom": {"O123–Hf211": 3.15, "O133–Hf223": 2.96, "Hf135–O178": 3.15, "Hf135–O237": 3.57, "Hf142–O172": 3.25, "Hf166–O178": 3.14, "Hf171–O200": 3.07, "O180–Hf223": 3.1, "O186–Hf220": 3.15}, "largest_move_of_a_host_atom_angstrom": {"within 5 Å": 1.25, "beyond": 0.66}, "included_correction_for_periodic_images_eV": -0.02, "near_atoms_angstrom": {"Si238": [0.0, 0.0, 0.0], "O180": [-0.34, -0.46, 1.5], "O178": [-0.97, -0.15, -1.29], "O186": [0.29, 1.62, -0.01], "O172": [1.34, -0.92, -0.36], "O162": [2.91, 0.98, -0.27], "O234": [-2.3, -2.04, -0.45], "Hf142": [-1.09, -2.05, -2.22], "O145": [1.32, 1.36, -2.61], "Hf168": [2.65, -0.29, -1.93], "Hf190": [1.96, 2.58, 0.74], "O157": [0.9, -1.18, -3.0], "O203": [-0.15, -3.27, -0.93], "O219": [-1.83, 2.82, -0.97], "O218": [0.63, -3.15, 1.39], "Hf165": [0.02, -1.93, 2.93], "Hf185": [0.0, 2.94, -1.95], "O237": [-2.62, 0.86, 2.24], "Hf220": [-2.58, 2.49, 0.94], "O159": [-1.14, 2.81, 2.35], "Hf135": [-3.93, -0.94, -0.56], "O229": [-3.87, 1.29, -0.42], "Hf223": [-1.46, 1.2, 3.86], "O132": [-3.59, -0.11, -2.57], "O230": [-0.56, -0.69, 4.46], "O194": [-4.22, -1.17, 1.44], "O167": [0.43, 1.68, 4.41], "O150": [4.81, 0.1, -1.64], "Hf206": [-4.6, 0.49, 2.64], "O133": [-3.6, -0.85, 3.89], "Hf129": [-3.74, -2.63, 2.85], "O184": [4.49, -0.42, 3.4], "O193": [-5.06, -2.41, -0.98], "O225": [-2.41, 2.92, 4.53], "O175": [2.87, 1.31, 5.17], "O152": [-2.5, 0.71, 5.67], "O202": [3.04, -1.39, 5.52], "Hf153": [-3.16, -1.26, 5.88], "Hf211": [4.48, 0.07, 5.32], "O131": [-5.02, 1.45, 4.61], "Hf169": [-3.81, 2.28, 5.92], "O181": [-5.09, -1.12, 6.22], "O123": [-4.59, 1.35, 7.55], "Si5": [-4.17, 0.45, 8.85]}}, "change of HSE06's formation energy in a cell of twice the area, eV": 0.16, "higher_forms_without_the_electronic_search": {"HSE06": [{"eV_higher": 0.07, "net_spin_moment_mu_B": 0, "new_bonds_angstrom": {"Hf148–O221": 2.21, "Hf166–O200": 2.72, "O172–Si238": 1.64, "O178–Hf220": 2.3, "O178–Si238": 1.62, "Hf179–O181": 2.65, "O180–Si238": 1.63, "O186–Si238": 1.67, "Hf223–O237": 2.06}, "broken_bonds_angstrom": {"O109–Hf138": 3.13, "O132–Hf154": 2.88, "Hf135–O237": 3.56, "Hf142–O172": 3.08, "Hf142–O178": 3.45, "Hf148–O189": 3.05, "Hf166–O178": 3.15, "Hf171–O200": 3.01, "Hf220–O221": 3.32}}], "r²SCAN": [{"eV_higher": 0.15, "net_spin_moment_mu_B": 0, "new_bonds_angstrom": {"O172–Si238": 1.68, "O178–Hf220": 2.41, "O178–Si238": 1.62, "O180–Si238": 1.61, "O186–Si238": 1.66, "Hf223–O237": 2.0}, "broken_bonds_angstrom": {"O133–Hf223": 2.92, "Hf135–O237": 3.48, "Hf142–O178": 3.49, "Hf153–O230": 3.04, "Hf166–O178": 3.0, "O180–Hf223": 2.95, "O186–Hf220": 3.03}}, {"eV_higher": 0.26, "net_spin_moment_mu_B": 0, "new_bonds_angstrom": {"Hf148–O221": 2.24, "O172–Si238": 1.66, "O178–Hf220": 2.24, "O178–Si238": 1.62, "O180–Si238": 1.6, "Hf223–O237": 2.07, "O234–Si238": 1.7}, "broken_bonds_angstrom": {"Hf135–O237": 3.49, "Hf142–O178": 3.51, "Hf148–O189": 2.98, "Hf166–O178": 3.01, "Hf220–O221": 3.41}}, {"eV_higher": 0.35, "net_spin_moment_mu_B": 0, "new_bonds_angstrom": {"Hf135–O150": 2.18, "Hf135–O188": 2.15, "Hf148–O221": 2.26, "O178–Hf220": 2.13, "O178–Si238": 1.61, "Hf179–O181": 2.47, "O180–Si238": 1.62, "O194–Si238": 1.69, "Hf223–O237": 2.12, "O234–Si238": 1.61}, "broken_bonds_angstrom": {"Hf135–O234": 3.17, "Hf135–O237": 3.83, "Hf142–O178": 3.66, "Hf166–O178": 3.07, "Hf220–O221": 3.52}}, {"eV_higher": 0.62, "net_spin_moment_mu_B": 0, "new_bonds_angstrom": {"O128–Hf217": 2.63, "Hf148–O221": 2.24, "O162–Si238": 1.87, "Hf166–O200": 2.74, "O172–Si238": 1.74, "O178–Si238": 1.69, "O180–Si238": 1.64, "O186–Si238": 1.76, "Hf223–O237": 2.05}, "broken_bonds_angstrom": {"O133–Hf223": 2.84, "Hf135–O178": 3.03, "Hf135–O237": 3.62, "Hf148–O162": 3.37, "Hf148–O189": 2.97, "Hf166–O178": 3.2, "Hf171–O200": 3.05, "O180–Hf223": 3.29, "Hf220–O221": 3.17}}, {"eV_higher": 1.02, "net_spin_moment_mu_B": 0, "new_bonds_angstrom": {"O172–Si238": 1.9, "O178–Si238": 1.74, "O180–Si238": 1.69, "O186–Si238": 1.7, "O237–Si238": 1.76}, "broken_bonds_angstrom": {"Hf166–O178": 2.98, "O180–Hf223": 3.27, "Hf206–O237": 3.31}}]}}], "to_add_to_HSE06's_formation_energies_eV": {"with Hf from amorphous HfO₂ that is in equilibrium with the element O": -10.39}, "charges_tried_and_not_held": {"HSE06": {"−1": "an electron lay in the stack's own empty states, wholly or in part"}, "r²SCAN": {"−1": "an electron lay in the stack's own empty states, wholly or in part"}}, "agreement_of_the_functionals": {"formation_energies_of_one_sign": "1 of 1"}, "run_times": ["r²SCAN relaxation in our DFT code (237 atoms): 120 s on 16 vCPUs (AMD EPYC).", "search of the defect's forms with the learned potential PET-MAD, 2 runs (237 atoms): 560 to 804 s each on 16 vCPUs (AMD EPYC).", "r²SCAN single point with a search for lower states in our DFT code (237 atoms): 243 s on 16 vCPUs (AMD EPYC).", "r²SCAN rough single points on the proposed forms in our DFT code, 8 runs (237 atoms): 144 to 245 s each on 16 vCPUs (AMD EPYC 9755, Intel Xeon 6975P-C).", "r²SCAN relaxation in our DFT code, 13 runs (237 atoms): 13 to 35 s each on one H100.", "relaxations with a learned potential, and not DFT, 2 runs (237 atoms): 10 to 15 s each on one shared H100.", "r²SCAN single point with a search for lower states in our DFT code (237 atoms): 16 s on one H100.", "HSE06 relaxation in our DFT code (237 atoms): 712 s on 16 vCPUs (AMD EPYC).", "HSE06 single point with a search for lower states in our DFT code (237 atoms): 1,194 s on 32 vCPUs (AMD EPYC).", "HSE06 relaxation in our DFT code, 4 runs (237 to 474 atoms): 22 to 133 s each on one H100.", "HSE06 single point with a search for lower states in our DFT code (237 atoms): 60 s on one H100.", "HISS single point with a search for lower states in our DFT code (237 atoms): 85 s on one H100.", "HISS single point with a search for lower states in our DFT code (237 atoms): 1,365 s on 32 vCPUs (AMD EPYC).", "TASK single point with a search for lower states in our DFT code (237 atoms): 18 s on one H100.", "TASK single point with a search for lower states in our DFT code (237 atoms): 240 s on 16 vCPUs (AMD EPYC).", "HSE06 relaxation in our DFT code (474 atoms): 61 s on one H200."]}